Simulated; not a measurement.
{"formula": "Li6CuF12", "space_group": "R-3", "property": "magnetic ground state among collinear orders", "method": {"name": "r²SCAN", "program": "dft", "known_error": "On oxides and halides that come out as metals without a U in our tests, it told rightly whether a magnet has a net moment or is an antiferromagnet in 25 of 44, and gave moments to 32 of 38 that have no magnetic order. Its competing phases and elements may have used any of our builds. Put on one zero, their energies agreed within 0.13 meV per atom in nine of ten, but about one magnetic run in fifty ended in another state."}, "notes": ["The moments are spins alone, and a site's is that within a sphere whose radius is about 0.4 of its atom's shortest bond.", "A label such as F2 counts that element's sites, in the structure's order.", "Without a U, r²SCAN can turn an insulating oxide or halide with moments into a metal.", "r²SCAN can give a metal moments that are too large, or that the real one lacks, and can choose the wrong order."], "caution": "Some of these results are doubtful; see the notes after them.", "structure": {"cell": {"a": 8.694, "c": 8.649}, "sites": [["Li", "18f", 0.0158, 0.2339, 0.6249], ["Cu", "3a", 0, 0, 0], ["F", "18f", -0.0016, 0.8318, 0.1184], ["F", "18f", 0.0141, 0.2184, 0.3941]], "relaxed_in": "r²SCAN", "starting_structure": "a calculated one from the Alexandria database"}, "values": {"magnetic_order": "ferromagnetic", "kind_of_order_is_decided_in_this_method": true, "net_moment_μB_per_formula_unit": 1.0, "magnetisation_T": 0.062, "site_moments_μB": {"Cu": -0.06, "F2": 0.17}, "spin_polarisation_at_fermi_level_percent": -100, "whole_band_gap_of_the_insulating_spin_eV": 1.0, "list_of_orders": [{"order": "parallel spins", "energy_meV_per_magnetic_atom": 0}, {"order": "spins opposed in all of the F2–F2 pairs at 2.61 Å (0.2 μB on only 1/3 of the F)", "energy_meV_per_magnetic_atom": 13.1}, {"order": "no moments", "energy_meV_per_magnetic_atom": 22}]}, "ground_state": {"method": "r²SCAN", "program": "dft", "energy_above_hull_meV_per_atom": 112}, "notes_on_the_results": {"notes": ["By their coarse meshes of k-points, the list's energies can be several meV off.", "The polarisation is averaged over about 0.1 eV, and is negative since it favours the minority spin.", "This is the lowest state found from seven collinear starts. The list's distances and energies, per magnetic atom, are from rougher runs with fewer k-points, on the structure relaxed from parallel spins. The atoms that count as magnetic here are half of the F.", "The ground state's Fermi level lies about 0.1 eV below a gap of about 0.3 eV, with 1 hole between them for every 19 atoms. It is a half-metal, with its gap in the majority spin."]}}